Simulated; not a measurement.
{"subject": "Diffusion of one Al adatom on bare NiSi(010), in the setting Pnma, whose b is the shortest axis", "series": ["Adatoms on bare NiSi(010), in the setting Pnma, whose b is the shortest axis, in which the adatom changes", "Al adatoms on bare faces of compounds and semiconductors, in which the substrate changes"], "substrate": "The cell has Ni₄₀Si₄₀ and one adatom, in 10.18 × 11.09 Å at 90°, and is 22.1 Å high. The slab was cut from the bulk crystal, with 5 atomic layers. The lowest 2 are held at the bulk's places. Its lattice constants are r²SCAN+rVV10's. This five-layer slab takes a (1×2) distortion of up to 0.5 Å, which is calculated and not a measured one, and an adsorbate can change it. So a structure in which the slab's atoms have moved far can count some of that gain as binding. The clean slab was relaxed in each semilocal method, also from one random shake, which found nothing lower by over 0.02 eV.", "method": {"r²SCAN+rVV10": "Plane-wave PAW in the DFT code, with a cutoff of 510 eV (the middle of a smooth one), 3 × 3 k-points centred on Γ, Gaussian smearing of 0.15 eV extrapolated to zero, and a dipole correction. Sites and saddles were run without spin, unless a test of each found a lower magnetic state. Each site and saddle is converged to 0.03 eV/Å on DFT's own forces, and each saddle's DFT curvature along its path is negative or nearly zero, unless a doubt says otherwise. Forces had an SCF tolerance of 1e-6 eV an atom, which is looser than the default. Each energy had the default, and the program's search for lower electronic states.", "rev-vdW-DF2": "Converged in the same way in the same cell, with a cutoff of 420 eV. Its points began at r²SCAN+rVV10's, and it had no search of its own for other sites or paths.", "RPBE": "Converged in the same way in the same cell, with a cutoff of 420 eV. Its points began at r²SCAN+rVV10's, and it had no search of its own for other sites or paths.", "search": "The learned potential PET-OMat-S v1.0.0 and then PET-MAD-S v1.6.0, corrected to this case's 43 r²SCAN+rVV10 points, proposed the structures. From 25 unlike places it found 2 sites and traced 6 paths between sites. Exchange with the surface's atoms isn't covered. Every energy here is DFT's, but which sites a saddle joins, and the stability of each point in other directions, rest on that corrected potential.", "left_out": "The energies have no zero-point or thermal part, and no spin–orbit coupling. The cell is neutral, and the surface has no defects but those named."}, "known_errors": ["Against 87 measured barriers on flat faces, mostly of metals, r²SCAN+rVV10's median error is 26% (0.08 eV), more often too high than too low, which misses our mark of 20%. Between cases that share an adatom or a substrate and differ by over 0.1 eV, it has the right order in 169 of 186 pairs, with a mean error of 47% of the mean difference. The measurements have errors too, and those of different laboratories sometimes differ severalfold. Only 9 of them aren't on metals (Ge(001), Si(001), TiO2(110), graphene), and there the median error is 31% (0.09 eV), or 26% in PBEsol.", "Against 26 measured adsorption energies of metal atoms, nearly all on metals, r²SCAN+rVV10's median error is 26% (0.53 eV; always guessing the measured median gives 15%), and it binds too strongly in 21. That misses our mark of 10%.", "A harder search from other starts, begun on another potential, was made for 19 random cases of this sort (4 slower ones, on the less symmetric faces above all, had not ended, and may do worse). It changed 1 of 18 barriers by over 0.03 eV (+0.12 eV), and 3 more had a value in only one of the searches. Rearranged structures are only met by chance, and it met one over 0.1 eV below the usual search's lowest in 4 of those cases. In one its lowest site was 0.1 eV (3%) lower.", "Thicker or wider slabs of this sort weren't tried with an adatom."], "meanings": "An adsorption energy is from the clean slab and the free atom, and is negative where the atom binds. A barrier for hopping is the highest saddle on the lowest route that was found from the adatom's lowest site to a copy of it, less that site's energy. A structure counts as rearranged, and not as a site, if an atom of the slab has left its place, or if the adatom lies over 2 Å below where it would touch the slab from above (by covalent radii).", "doubts": ["Some of these results are doubtful; see the notes after them."], "energies_eV": {"barrier for hopping, in the easiest direction": {"r²SCAN+rVV10": 0.869, "rev-vdW-DF2": 0.766, "RPBE": 0.823}, "barrier for hopping, in any other direction": {"r²SCAN+rVV10": 1.419, "rev-vdW-DF2": 1.135, "RPBE": 1.269}, "adsorption energy": {"r²SCAN+rVV10": -4.513, "rev-vdW-DF2": -4.076, "RPBE": -3.8}}, "agreement_between_methods": ["The barrier for hopping spans 0.103 eV among these 3 methods, or 13% of their mean size.", "The adsorption energy spans 0.713 eV among these 3 methods, or 17% of their mean size.", "They agree on the sign of each energy that more than one of them gives."], "rates_per_second": {"about": "At 25, 100, 250 and 400 °C, for crossing one copy of that saddle from the site that its barrier counts from, by transition-state theory with no tunnelling or recrossing. Every method takes r²SCAN+rVV10's prefactors, which treat the adatom alone, on a held slab, as a quantum harmonic oscillator. The prefactors haven't been checked against measurements, and an error of 0.1 eV in a barrier changes a rate 49-fold at 25 °C and 5.6-fold at 400 °C.", "hopping, in the easiest direction": {"prefactor": "6.1e12, 6.0e12, 6.0e12, 6.0e12 (from vibrations of 6.2, 6.9 and 8.8 THz at the site, and 6.2 and 10.1 THz across the saddle)", "r²SCAN+rVV10": "1.2e-2, 1.1e1, 2.6e4, 1.9e6", "rev-vdW-DF2": "6.9e-1, 2.7e2, 2.5e5, 1.1e7", "RPBE": "7.5e-2, 4.6e1, 7.1e4, 4.1e6", "fastest_over_slowest": "55, 25, 9.8, 5.9"}, "hopping, in any other direction": {"prefactor": "9.8e12, 9.5e12, 9.3e12, 9.2e12 (from vibrations of 6.2, 6.9 and 8.8 THz at the site, and 5.5 and 7.6 THz across the saddle)", "r²SCAN+rVV10": "1.0e-11, 6.5e-7, 2.0e-1, 2.2e2", "rev-vdW-DF2": "6.4e-7, 4.5e-3, 1.1e2, 2.9e4", "RPBE": "3.5e-9, 6.9e-5, 5.5e0, 2.9e3", "fastest_over_slowest": "6.3e4, 6.9e3, 5.4e2, 1.3e2"}}, "routes_in_r²SCAN+rVV10": {"barrier for hopping, in the easiest direction": "On the corrected potential the route has 2 moves, of 3.0 and 3.0 Å, and advances by (5.1, 0.0) Å.", "barrier for hopping, in any other direction": "On the corrected potential the route has 4 moves, of 3.0, 4.6, 3.0 and 4.6 Å, and advances by (0.0, -11.1) Å."}, "sites_and_saddles_in_r²SCAN+rVV10": {"lowest site": {"nearest_neighbours_A": "1 Ni at 2.40, 1 Si at 2.42, 1 Si at 2.48, 1 Ni at 2.71, 1 Si at 2.71", "height_over_the_clean_slab's_outermost_atom_A": 0.92, "most_displaced_atom_of_the_slab": "Si, by 0.21 Å", "adatom's_Bader_charge_e": 1.55, "adatom's_Hirshfeld_moment_muB": 0.0, "change_in_the_work_function_eV": -0.08, "atoms_around_the_adatom_A": "Al 0.00 0.00 0.00; Ni 1.10 1.93 -0.90; Si 0.28 -2.28 -0.74; Si -2.30 0.46 -0.79; Ni 1.20 -0.52 -2.37; Si -0.44 1.14 -2.42; Ni -1.30 -1.12 -2.34; Si 2.81 0.53 -0.84; Ni -1.40 2.74 -0.98; Ni -1.45 -3.71 -0.93; Si 2.07 -2.73 -2.38"}, "saddle of the hop in the easiest direction": {"energy_over_the_lowest_site_eV": 0.869, "nearest_neighbours_A": "1 Si at 2.36, 1 Si at 2.40, 1 Ni at 2.80", "height_over_the_clean_slab's_outermost_atom_A": 1.38, "most_displaced_atom_of_the_slab": "Si, by 0.20 Å", "adatom's_Bader_charge_e": 1.23, "adatom's_Hirshfeld_moment_muB": 0.0, "change_in_the_work_function_eV": -0.21, "adatom's_rough_share_of_the_motion_along_the_path": 0.94, "atoms_around_the_adatom_A": "Al 0.00 0.00 0.00; Si 1.42 1.34 -1.31; Si -1.32 -1.52 -1.30; Ni -0.28 0.19 -2.78; Ni -0.40 2.65 -1.39; Si 0.57 -2.03 -2.82; Ni 2.24 -0.41 -2.75; Si -1.90 1.80 -2.84; Ni 2.11 -2.91 -1.44; Ni -2.85 -0.43 -2.78; Ni -0.40 -3.72 -1.51; Si -3.79 1.21 -1.36"}, "saddle of the hop in another direction": {"energy_over_the_lowest_site_eV": 1.419, "nearest_neighbours_A": "1 Ni at 2.29, 1 Si at 2.48", "height_over_the_clean_slab's_outermost_atom_A": 1.93, "most_displaced_atom_of_the_slab": "Ni, by 0.94 Å, with its neighbours 1 Si at 2.28, 1 Si at 2.29, 1 Al at 2.29, 1 Si at 2.41, 1 Ni at 2.50, 1 Si at 2.50, 1 Ni at 2.60, 1 Ni at 2.70 Å", "adatom's_Bader_charge_e": 0.93, "adatom's_Hirshfeld_moment_muB": 0.0, "change_in_the_work_function_eV": -0.17, "adatom's_rough_share_of_the_motion_along_the_path": 0.97, "atoms_around_the_adatom_A": "Al 0.00 0.00 0.00; Ni 0.55 1.02 -1.98; Si -0.45 -1.65 -1.80; Ni -1.98 0.06 -1.93; Ni 2.98 0.11 -1.97; Si 1.42 -0.78 -3.32; Si 2.37 2.38 -1.99; Si -1.04 1.06 -3.63; Si -0.22 3.40 -1.98; Si -2.78 2.31 -1.96"}}, "clean_surface": {"work_function_eV": {"r²SCAN+rVV10": 4.83, "rev-vdW-DF2": 4.97, "RPBE": 4.65}, "top_layer's_d_band_centre_from_the_Fermi_level_eV": {"r²SCAN+rVV10": {"Ni": -1.93}}}, "free_atom": {"moment_muB": {"r²SCAN+rVV10": 1.0, "rev-vdW-DF2": 1.0, "RPBE": 1.0}}, "notes_on_the_results": {"doubts": ["At the saddle of the hop in another direction an atom far from the adatom has moved by 0.8 Å, so its energy probably depends on the cell's size."]}, "run_times": ["r²SCAN+rVV10 relaxation of a clean slab (80 atoms): 416 s on 16 vCPUs (AMD EPYC).", "search for sites and paths on the learned potential PET-OMat-S v1.0.0 (81 atoms): 742 s on 8 vCPUs (AMD EPYC).", "r²SCAN+rVV10 single points that steer the search in the DFT code, 9 runs (81 atoms): 47 to 528 s each on 16 vCPUs (AMD EPYC, Intel Xeon, Intel Xeon 6975P-C).", "search for sites and paths on the learned potential PET-MAD-S v1.6.0, corrected to the DFT points so far, 4 runs (81 atoms): 243 to 747 s each on 8 vCPUs (AMD EPYC, Intel Xeon).", "r²SCAN+rVV10 points that settle a minimum, and its search for lower states, in the DFT code, 2 runs (81 atoms): 584 to 788 s each on 16 vCPUs (AMD EPYC 9755, Intel Xeon).", "r²SCAN+rVV10 points that settle a saddle, and its search for lower states, in the DFT code, 3 runs (81 atoms): 482 to 1,496 s each on 16 vCPUs (AMD EPYC, Intel Xeon).", "r²SCAN+rVV10 single point of a clean slab, with the search for lower states, in the DFT code (80 atoms): 361 s on 16 vCPUs (AMD EPYC).", "r²SCAN+rVV10 states of a free atom in the DFT code (1 atoms): 249 s on 8 vCPUs (AMD EPYC).", "r²SCAN+rVV10 single points for the adatom's vibrations in the DFT code, 3 runs (81 atoms): 163 to 444 s each on 16 vCPUs (AMD EPYC, Intel Xeon).", "rev-vdW-DF2 relaxation of a clean slab, 2 runs (80 atoms): 69 to 359 s each on 16 vCPUs (AMD EPYC).", "rev-vdW-DF2 single point of a clean slab, with the search for lower states, in the DFT code (80 atoms): 268 s on 16 vCPUs (AMD EPYC).", "rev-vdW-DF2 states of a free atom in the DFT code (1 atoms): 147 s on 8 vCPUs (AMD EPYC).", "rev-vdW-DF2 points that settle a saddle, and its search for lower states, in the DFT code, 2 runs (81 atoms): 323 to 380 s each on 16 vCPUs (AMD EPYC, Intel Xeon 6975P-C).", "rev-vdW-DF2 points that settle a minimum, and its search for lower states, in the DFT code, 2 runs (81 atoms): 193 to 259 s each on 16 vCPUs (AMD EPYC).", "RPBE relaxation of a clean slab, 2 runs (80 atoms): 72 to 284 s each on 16 vCPUs (AMD EPYC).", "RPBE single point of a clean slab, with the search for lower states, in the DFT code (80 atoms): 242 s on 16 vCPUs (AMD EPYC).", "RPBE states of a free atom in the DFT code (1 atoms): 41 s on 8 vCPUs (AMD EPYC).", "RPBE points that settle a saddle, and its search for lower states, in the DFT code, 2 runs (81 atoms): 235 to 294 s each on 16 vCPUs (AMD EPYC, Intel Xeon).", "RPBE points that settle a minimum, and its search for lower states, in the DFT code, 2 runs (81 atoms): 172 to 431 s each on 16 vCPUs (AMD EPYC, Intel Xeon)."]}